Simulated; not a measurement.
{"formula": "Zn2TaN3", "space_group": "Cmc2_1", "property": "point defect", "of": {"defect": "Al on Zn's site"}, "method": {"name": "r²SCAN supercell at one k-point, searched from several starting structures in PBEsol, corrected for its size, and set against HSE06's band edges", "program": "VASP 6.6.1, with our DFT code for the band edges and the permittivity, and pydefect 0.10.1 for the correction", "known_error": "Twenty donors' levels were 0.15 eV from measured ones on average, but the seven deeper than 0.1 eV were 0.4 off and the worst 1.4; formation energies were 0.5 eV off for Schottky and Frenkel pairs, nearly all in halides, and a like calculation of neutral oxygen vacancies was 0.8 eV off."}, "notes": ["Charges from +1 to −1 were calculated, in a supercell of 72 atoms whose images lie 9.8 Å apart. There, at one mean-value k-point, away from Γ, VASP relaxed eight defect structures with PBEsol, and then, with r²SCAN, the best at each charge that the defect held. A relaxation stops, often at its first step in the second functional, once it is predicted to gain under 4 meV more in the first or 8 meV in the second, and that gain is counted. One that runs out of steps may have up to 50 meV left. The size correction (after Kumagai and Oba) uses a static permittivity of 11.3 to 12.6 by axis.", "The remaining notes are on the crystal's structure and ground state.", "The gap in r²SCAN is typically 20 to 30% too narrow, by our tests."], "caution": "Some of these results are doubtful; see the notes after them.", "structure": {"cell": {"a": 9.798, "b": 5.733, "c": 5.376}, "sites": [["Zn", "8b", 0.1721, 0.1616, 0], ["Ta", "4a", 0, 0.3298, 0.4902], ["N", "4a", 0, 0.3462, 0.8588], ["N", "8b", 0.1596, 0.1699, 0.3776]], "relaxed_in": "r²SCAN", "starting_structure": "a calculated one from the Materials Project"}, "values": {"host_band_gap_eV": 3.5, "stable_charges": null, "transition_levels": [{"charges": "+1/0", "above_valence_band_eV": null, "below_conduction_band_eV": null}, {"charges": "0/-1", "above_valence_band_eV": null, "below_conduction_band_eV": null}], "formation_energy_with_fermi_level_at_valence_band_top_eV": {"+1": -1.72, "0": null, "-1": 4.71}, "formation_energy_with_fermi_level_in_mid_gap_eV": 0.03, "growth_for_these_energies": {"chemical_potentials_from_elements_at_0_K_eV": {"Al": -2.71, "Zn": 0.0}, "in_equilibrium_with": ["elemental Zn", "solid Ta₃N₅ from the Materials Project", "solid AlN from the Materials Project"]}, "unpaired_electrons": {"+1": 0, "0": 1, "-1": 0}}, "ground_state": {"method": "r²SCAN", "program": "our DFT code", "energy_above_hull_meV_per_atom": 0, "magnetic_order": "none"}, "notes_on_the_results": {"notes": ["Aligned by the mean electrostatic potential, HSE06's valence-band top lies 0.60 eV below r²SCAN's, and its conduction-band bottom 0.25 eV above r²SCAN's, whose gap is 2.65 eV with the supercell's settings. These values leave out spin–orbit coupling, which narrows the ground state's gap by 0.04 eV. Unless it is said below, a deep level stays put while those edges move, so its depth changes by that edge's shift.", "The charges' crossing (+1/−1) lies 3.21 eV above the valence-band top.", "At a charge of +1, it has 4 N at 1.89 to 1.96 Å, where Zn had 4 N at 2.01 to 2.13 Å. At a charge of −1, it has 4 N at 1.86 to 1.91 Å, where Zn had 4 N at 2.01 to 2.13 Å. At a charge of 0 the defect has the localised electron. It is shared by two Ta, which close from 3.32 to 3.13 Å and hold 31% and 24% of its orbital.", "By these energies the crystal can't form from N₂ at 1000 K and 1 bar (−1.03 eV for N), so the growth that needs the least of that gas is taken, whether or not it is the best.", "The following capture's numbers are only for information, and aren't settled, since the energy of one of its two charges isn't. At a charge of 0 the defect can capture a hole from the valence-band top, which frees 3.08 eV. The atoms then move, by 2.7 amu^½ Å in mass-weighted distance, and give 0.60 eV to phonons, so the emission peaks at 2.48 eV. Of that relaxation, 0.13 eV is the correction for the cell's size, mostly for the ions' polarisation beyond it. The motion and its forces are only those within the cell. By the forces that set off that motion, the phonons' mean energy is 66 meV, and so the Huang–Rhys factor is 9.1. That makes the band 0.47 eV wide at half its height in the cold, and 0.51 eV at 300 K. The two states' parabolas cross 2.5 eV up, which is the classical barrier to capture without light. Any error in HSE06's gap passes into these energies.", "At a charge of −1 the extra electrons spread widely from each of the search's usual starting structures that settled in PBEsol, whose conduction band lies too low. So three distorted starting structures were relaxed again at a k-point where that band lies 0.36 eV higher. The lowest structure that kept those electrons localised was relaxed in r²SCAN at the usual k-point, and kept them there too.", "At a charge of 0 the electron is loosely trapped. In our tests such ones came out up to 1.1 eV deeper than in HSE06, so that charge's energy and levels aren't settled.", "These numbers aren't settled, and are only for information. The charges that came out stable are +1, 0 and −1. With the Fermi level at the valence-band top, the formation energy came out at 1.36 eV at a charge of 0. A localised carrier's energy is from an orbital of the distorted cell without it, and moves with its band edge from r²SCAN to HSE06. Counted from the valence-band top, the runs put the level (+1/0) at 3.08 eV and the level (0/−1) at 3.34 eV.", "With the Fermi level less than 1.72 eV above the valence-band top its energy is below zero, so it would form until it had pushed the Fermi level back.", "Only the nearest neighbours are listed, so longer bonds may be left out. HSE06 often makes so wide a gap too narrow, by a few tenths of an eV or, in the widest, by over 2 eV, so levels may lie further from one edge or both than is given, and one just inside the true gap may be missed. The edges' error also passes into the formation energies of charged states, and of those with a shallow or localised carrier."]}, "run_times": {"this_property": ["Our DFT code, r²SCAN single point (12 atoms, 72 k-points): 10 s on 4 vCPUs (AMD EPYC).", "Our DFT code, HSE06 single point with band energies (12 atoms, 64 k-points, bands at 2 k-points): 38 s on 16 vCPUs (AMD EPYC).", "Our DFT code, r²SCAN single point with band energies (12 atoms, 126 k-points, bands at 4 k-points): 13 s on 4 vCPUs (AMD EPYC).", "Our DFT code, r²SCAN DFPT Γ-point phonons, permittivity and Born charges with their ground state (12 atoms, 90 k-points, further k-points of its own for the field's response): 39 s on 16 vCPUs (Intel Xeon).", "pydefect, finite-size charge corrections, 16 runs: 2 to 3 s each on 4 vCPUs (AMD EPYC), summing to 41 s.", "Its runs, timed or not, include those on the perfect crystal, and any on an element, but not those behind its hull of competing phases."]}}